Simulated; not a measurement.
{"formula": "NaBr", "space_group": "Fm-3m", "property": "the electronic and static permittivities, Born charges and optical vibrations at Γ", "method": {"name": "the dielectric response, starting from the crystal as relaxed in r²SCAN", "program": "our DFT code", "run_in": "r²SCAN", "as_run": ["Our DFT code calculated the response to a field and the vibrations at Γ by perturbation theory in r²SCAN, for the relaxed crystal."], "by_quantity": ["birefringence: r²SCAN, of the electrons alone, at long wavelengths; in size", "refractive index: r²SCAN, of the electrons alone, at long wavelengths"], "in_general": "Perturbation theory gives the electronic permittivity and, except in most magnets, the Born charges. Where it can't take the ground state's functional, another stands in. Harmonic vibrations give the ions' part. Against measurements, r²SCAN's electronic permittivity was typically 5% off (HSE06's 2%), at worst 31% high or 66% low, and the top frequency 3%. Across 120 crystals, r²SCAN's static permittivity was typically 4% off below 20, and 21% above. Our DFT code gives the electrons' response and force constants. A repeat uses VASP. Our own scripts take slopes where runs give only forces or Berry phases, impose symmetry and sum rules, find the modes, and apply Gonze and Lee's formulas."}, "notes": ["Our DFT code calculated the response to a field and the vibrations at Γ by perturbation theory in r²SCAN, for the relaxed crystal."], "structure": {"cell": {"a": 5.95}, "sites": [["Na", "4a", 0, 0, 0], ["Br", "4b", 0.5, 0.5, 0.5]], "relaxed_in": "r²SCAN", "starting_structure": "a measured one from the Crystallography Open Database"}, "values": {"electronic_permittivity": 2.72, "static_permittivity": 6.1, "refractive_index": 1.649, "birefringence": 0, "lowest_optical_vibration_at_Γ_in_cm⁻¹": 139, "highest_vibration_at_Γ_without_the_longitudinal_shift_in_cm⁻¹": 139, "highest_vibration_at_Γ_with_the_longitudinal_shift_in_cm⁻¹": 207}, "notes_on_the_results": {"notes": ["Electronic permittivity ε∞, with the ions held: 2.72. Well below the gap and above the vibrations, the mean gives a refractive index of 1.649.", "Born charges in e, as means over directions: Na +1.11, Br −1.11.", "Static permittivity, with the ions free and the cell held: 6.06. The ions' part comes from the vibration at 139 cm⁻¹, whose kinetic energy is 78% Na and 22% Br.", "Optical vibrations at Γ, without the longitudinal shift, in cm⁻¹: 139* (×3). Those marked * are infrared-active. With the field that a long polar wave brings, the highest frequency in any direction is 207 cm⁻¹."]}, "run_times": {"this_calculation": ["Our DFT code, r²SCAN DFPT Γ-point phonons, permittivity and Born charges with their ground state (2 atoms, 6×6×6 k-mesh, 6×6×6 k-mesh for the field's response in a reduced basis): 12 s on 4 vCPUs (Intel Xeon)."]}}